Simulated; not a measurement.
{"formula": "SrTiSiO5", "space_group": "C2/c", "property": "phonon spectrum", "method": {"name": "harmonic phonons by finite displacements in r²SCAN", "program": "Our DFT code for the forces and phonopy 4.13 for the dynamical matrices, with our own scripts for the force constants, their interpolation and the sums", "known_error": "In our tests of r²SCAN, 11 of 136 crystals with a measured structure had an imaginary mode, and in 7 crystals whose lowest mode was at 20i to 73i cm⁻¹, VASP's lay within 9 cm⁻¹ of it. Those tests had phonopy's usual interpolation, and not this one, which hasn't been tested against measurement. It's least sure for the softest sound waves, which it can make too stiff or too soft, above all in layers, chains or molecules."}, "notes": ["The force constants are from frozen waves at 6 distinct wavevectors, on a superlattice that is at least 11 Å across.", "The LO–TO splitting is from Born charges and ε∞ found by perturbation theory in our DFT code with r²SCAN.", "The optical frequencies at Γ are without the shift of the longitudinal modes.", "The zone's boundary is listed only where a wave doubles the cell.", "A negative frequency is an imaginary one.", "Wavevectors q are in the reciprocal axes of the conventional cell. After ≡ comes the shortest equivalent one.", "The remaining notes are on the crystal's structure and ground state.", "In a wide-gap oxide of Ti, V, Nb, Ta, Mo or W, the gap in r²SCAN is typically 0 to 15% below the measured edge of absorption, by our tests."], "caution": "Some of these results are doubtful; see the notes after them.", "values": {"has_imaginary_modes": true, "most_imaginary_frequency_cm-1": -13, "most_imaginary_at": "q = (1, 0, 0) ≡ (0, 1, 0)", "highest_frequency_cm-1": 999, "optical_frequencies_at_gamma_cm-1": [71, 74, 83, 120, 156, 173, 173, 174, 206, 232, 241, 255, 262, 267, 280, 281, 309, 309, 323, 326, 344, 346, 349, 380, 413, 418, 442, 462, 477, 482, 521, 533, 541, 541, 559, 593, 750, 821, 841, 846, 852, 858, 861, 880, 966], "highest_longitudinal_frequency_at_gamma_cm-1": 983, "frequencies_at_zone_boundary_cm-1": {"q = (1, 0, 0) ≡ (0, 1, 0)": [-13, 72, 80, 100, 124, 133, 140, 167, 175, 184, 217, 218, 243, 253, 261, 261, 262, 272, 278, 285, 300, 316, 327, 339, 363, 372, 373, 395, 437, 440, 445, 479, 505, 537, 541, 552, 553, 555, 603, 742, 835, 846, 856, 856, 858, 881, 947, 986], "q = (1/2, 1/2, 0)": [35, 80, 82, 89, 132, 139, 147, 162, 169, 173, 180, 211, 224, 237, 246, 252, 270, 278, 280, 286, 301, 314, 322, 349, 363, 379, 383, 401, 441, 445, 462, 478, 514, 517, 530, 541, 549, 553, 622, 766, 824, 845, 857, 860, 864, 871, 931, 988], "q = (1/2, 1/2, 1/2)": [49, 78, 120, 122, 142, 144, 148, 155, 164, 214, 220, 223, 237, 253, 265, 271, 280, 286, 287, 315, 317, 321, 322, 344, 361, 362, 402, 413, 429, 458, 466, 483, 486, 525, 535, 544, 572, 573, 681, 725, 833, 842, 850, 857, 862, 873, 934, 999], "q = (0, 0, 1/2)": [63, 63, 99, 99, 124, 124, 146, 146, 195, 195, 234, 234, 249, 249, 255, 255, 278, 278, 302, 302, 322, 322, 344, 344, 354, 354, 408, 408, 440, 440, 490, 490, 517, 517, 538, 538, 556, 556, 722, 722, 835, 835, 853, 853, 869, 869, 976, 976], "q = (1, 0, 1/2) ≡ (0, 1, 1/2)": [75, 75, 110, 110, 133, 133, 163, 163, 210, 210, 229, 229, 245, 245, 278, 278, 283, 283, 289, 289, 314, 314, 339, 339, 349, 349, 397, 397, 447, 447, 488, 488, 512, 512, 540, 540, 567, 567, 682, 682, 834, 834, 858, 858, 872, 872, 970, 970]}, "dispersion_cm-1": {"(ζ, 0, 0)": {"ζ = 0": [0, 0, 0, 71, 74, 86, 120, 156, 173, 174, 177, 223, 232, 241, 258, 262, 277, 281, 309, 309, 323, 326, 344, 346, 349, 380, 413, 418, 436, 448, 462, 477, 498, 521, 533, 541, 553, 559, 593, 750, 841, 846, 851, 858, 861, 880, 964, 966], "ζ = 1/2*": [43, 73, 91, 97, 100, 134, 153, 170, 171, 174, 190, 215, 232, 243, 249, 250, 269, 278, 285, 297, 309, 324, 340, 345, 352, 359, 377, 401, 427, 453, 460, 484, 488, 519, 526, 542, 558, 573, 609, 768, 827, 842, 850, 863, 868, 877, 957, 962], "ζ = 1": [-13, 72, 80, 100, 124, 133, 140, 167, 175, 184, 217, 218, 243, 253, 261, 261, 262, 272, 278, 285, 300, 316, 327, 339, 363, 372, 373, 395, 437, 440, 445, 479, 505, 537, 541, 552, 553, 555, 603, 742, 835, 846, 856, 856, 858, 881, 947, 986]}, "(0, ζ, 0)": {"ζ = 0": [0, 0, 0, 71, 74, 83, 120, 156, 173, 174, 178, 206, 233, 241, 255, 262, 267, 280, 301, 309, 309, 326, 340, 346, 349, 380, 398, 418, 442, 458, 477, 482, 498, 524, 533, 541, 541, 559, 615, 750, 821, 841, 852, 856, 858, 880, 966, 983], "ζ = 1/2*": [17, 62, 80, 91, 110, 128, 146, 156, 160, 182, 195, 209, 224, 246, 252, 257, 269, 272, 279, 295, 313, 326, 338, 342, 361, 363, 397, 418, 436, 438, 474, 481, 502, 525, 528, 542, 551, 557, 613, 743, 832, 844, 852, 856, 857, 884, 954, 984], "ζ = 1": [-13, 72, 80, 100, 124, 133, 140, 167, 175, 184, 217, 218, 243, 253, 261, 261, 262, 272, 278, 285, 300, 316, 327, 339, 363, 372, 373, 395, 437, 440, 445, 479, 505, 537, 541, 552, 553, 555, 603, 742, 835, 846, 856, 856, 858, 881, 947, 986]}, "(0, 0, ζ)": {"ζ = 0": [0, 0, 0, 71, 83, 120, 156, 160, 173, 174, 205, 230, 232, 241, 256, 262, 280, 281, 309, 309, 323, 326, 344, 346, 348, 368, 380, 413, 418, 462, 477, 482, 521, 533, 540, 541, 559, 593, 687, 750, 827, 841, 846, 858, 861, 880, 966, 976], "ζ = 1/4*": [35, 54, 75, 85, 108, 128, 141, 160, 182, 188, 211, 235, 243, 244, 255, 269, 276, 278, 296, 313, 315, 324, 343, 349, 353, 354, 405, 409, 418, 457, 464, 505, 515, 535, 535, 542, 559, 567, 697, 744, 830, 839, 848, 857, 864, 876, 970, 977], "ζ = 1/2": [63, 63, 99, 99, 124, 124, 146, 146, 195, 195, 234, 234, 249, 249, 255, 255, 278, 278, 302, 302, 322, 322, 344, 344, 354, 354, 408, 408, 440, 440, 490, 490, 517, 517, 538, 538, 556, 556, 722, 722, 835, 835, 853, 853, 869, 869, 976, 976]}}, "density_of_states": {"bin_width_cm-1": 50, "percent_of_modes": [1, 5, 7, 7, 8, 12, 9, 6, 5, 6, 8, 4, 1, 1, 1, 1, 5, 8, 1, 3], "percent_imaginary": "<0.1"}, "mean_frequency_cm-1": null, "zero_point_energy_meV_per_atom": null, "vibrational_entropy_J_per_K_mol_atoms": null, "isochoric_heat_capacity_J_per_K_mol_atoms": null}, "structure": {"cell": {"a": 6.701, "b": 8.917, "c": 7.115, "beta": 113.64}, "sites": [["Sr", "4e", 0, 0.3314, 0.25], ["Ti", "4a", 0, 0, 0], ["Si", "4e", 0, 0.6858, 0.25], ["O", "4e", 0, 0.0611, 0.25], ["O", "8f", 0.0929, 0.2091, 0.6133], ["O", "8f", 0.1892, 0.4262, 0.9047]], "relaxed_in": "r²SCAN", "starting_structure": "a calculated one from the Alexandria database"}, "ground_state": {"method": "r²SCAN", "program": "our DFT code", "energy_above_hull_meV_per_atom": 4, "magnetic_order": "none"}, "notes_on_the_results": {"notes": ["For the interpolation, each force constant, apart from the dipoles' part, which is summed by Ewald's method, is shared among its pair's periodic images, with weights that fall as the seventh power of their distance, and the shares are then adjusted to meet Born and Huang's conditions of rotational invariance and zero stress. That leaves the modes at the superlattice's own wavevectors as they were calculated.", "There are imaginary modes at 1 of the 6 wavevectors that were calculated. The lowest calculated mode is 13i cm⁻¹ at the zone-boundary point q = (1, 0, 0) ≡ (0, 1, 0). It has 50% of its kinetic energy on Sr and 42% on Ti. Ti moves furthest. So the crystal would probably distort at 0 K, unless zero-point motion prevents it. Heat can make such a structure stable, which harmonic phonons can't show.", "The sums over the modes don't count as values, since they need every mode to be real. With every imaginary mode taken as a real one of the same size, the sums over the zone give a mean frequency of 420 cm⁻¹, a zero-point energy of 78.2 meV per atom, and at 298 K an entropy of 17.2 and a heat capacity of 17.6 J/(K·mol of atoms). The lowest gap in the spectrum runs from 779 to 821 cm⁻¹.", "The dispersion's lines are in the reciprocal axes of the conventional cell, and run from Γ up to the wave that doubles the primitive cell. A point with * is interpolated, which is least sure for the lowest branches, and can make a real mode imaginary, or an imaginary one real. At ζ = 0 the longitudinal modes have their shift for that direction."]}, "run_times": {"this_property": ["Our DFT code, r²SCAN single point, 31 runs (16 atoms, 96 k-points): 18 to 26 s each on 4 vCPUs (AMD EPYC), summing to 12 min.", "Our DFT code, r²SCAN single point, 92 runs (32 atoms, 48 k-points): 12 to 25 s each on 16 vCPUs (AMD EPYC), summing to 29 min.", "Our DFT code, r²SCAN DFPT permittivity and Born charges with their ground state (16 atoms, 48 k-points, further k-points of its own for the field's response): 12 s on 16 vCPUs (AMD EPYC).", "phonopy, phonon spectrum and thermal properties from given force constants (16 atoms): 13 s on 4 vCPUs (Intel Xeon).", "phonopy, phonon spectrum and thermal properties from given force constants (16 atoms): 44 s on 1 vCPU (Intel Xeon).", "phonopy, phonon density of states from given force constants (16 atoms): 14 s on 1 vCPU (Intel Xeon).", "phonopy, phonon dispersion from given force constants (16 atoms): 1 s on 1 vCPU (Intel Xeon).", "Together these used 8.5 vCPU-hours."]}}